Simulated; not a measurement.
{"material": "amorphous La₁O₀.₉₁N₀.₃₉ on monolayer MoTe₂", "family": "amorphous insulators on monolayer channels", "design": {"channel": "MoTe2", "host": "La", "guest": null, "share": 0.3, "nitrogen": 0.3}, "what": "one periodic stack of amorphous La₁O₀.₉₁N₀.₃₉ and monolayer MoTe₂, with two interfaces", "formula": "La54Mo12H8N22O52Te24", "method": "A stack is periodic, with one perfect trigonal prismatic sheet of 12 formula units between the two faces of a film of the insulator. The film was melted and quenched alone by the learned potential PET-MAD, with every mass set to 25 u, and four hydrogens on each face, which extra anions balance (two H₂O in an oxide). Restraints kept it within 21 Å, the anions apart, and each hydrogen on an anion near its face. That potential, with D3's dispersion, laid the sheet on the film and set the stack's height. Then r²SCAN+rVV10 relaxed its atoms for up to about eight steps at Γ, and r²SCAN at one other k-point lined up the sheet and the film's middle by the potentials at their atoms. The insulator's edges are medians over 6 cells of the glass alone, which PET-MAD quenched and r²SCAN relaxed. They are from PBE0 with 1/ε∞ of exact exchange, in one snapshot of PET-MAD's zero-point and 300 K vibrations. The sheet is cut from the 2H crystal, as r²SCAN+rVV10 relaxes that. Its edges are the free sheet's in HSE06, each moved as spin–orbit coupling moves r²SCAN's. The code is our DFT code, but for the crystal, the spin–orbit shifts and the glass's ε∞, which are VASP's.", "check_against_measurements": {"summary": "This method failed its check, against 20 barriers for holes by photoemission on MoS₂ and WS₂ of one or more layers. A change of insulator was 1.31 eV off (root mean square), where 0.5 was allowed and predicting no change gives 1.28. The values were 1.0 eV off, and the worst, one each of TiO₂ and ZnO, 2.5 eV. Three changes of channel on silica were 0.95 eV off, against 0.57. Six conduction edges by internal photoemission were from 0.4 eV too low to 1.4 eV too high. These figures are from before hydrogen was tethered to the anions in the melt. The channel's gap, which the barrier for electrons subtracts, is unchecked, as are the density, the permittivity and the bonds.", "properties": {}}, "caveats": ["The barriers rest on the dipoles of the film's faces, which the potential and the assumed amount of hydrogen set, and the standard errors leave that out. The potential feels no long-range field, and nothing keeps a film unpolarised. So a stack's barriers are for the film's middle, between faces whose own can differ by 2 eV. An insulator that is grown on a sheet may meet it quite differently, and its screening of the sheet's gap isn't included.", "A stack has a gap if r²SCAN gives it over 0.3 eV at its one k-point. The others are averaged in, and the mean is unsound if they are the majority.", "By our own rule, a cell is partly crystallised if its cations' strongest Bragg peak is over half a perfect crystal's. Glassy ones have 0.15 to 0.4 of it, and some lie between.", "The hybrid's gaps of these glasses can miss those of real films by about 2 eV either way. Silica's is 9.9 eV against a measured 8.9 (Afanas'ev and Stesmans, 2000).", "The quick quench leaves defects in some films, such as molecules of water, or silicon with under four anions."], "this_stack": {"electron_barrier_ev": null, "hole_barrier_ev": null, "r2scan_gap_at_one_k_point_ev": 0.16}, "mean_of_all_stacks": {"electron_barrier_ev": null, "hole_barrier_ev": null, "percent_with_a_gap": 0.0}, "partly_crystallised": false, "strongest_bragg_peak_of_the_cations": 0.372, "closest_pair_across_without_hydrogen": {"atoms": "Te–N", "angstrom": 3.15}, "hydrogens_on_no_anion": 0, "oxygens_with_two_or_more_hydrogens": 0, "quench_ps": 14.7, "structure_from_learned_potential": {"lattice_angstrom": [[12.271, 0.0, 0.0], [-6.135, 10.627, 0.0], [0.0, 0.0, 25.936]], "sites_fractional": [["Mo", 0.2008, 0.7153, 0.0651], ["Te", 0.8695, 0.3623, 0.9902], ["Te", 0.8688, 0.3629, 0.1341], ["Mo", 0.385, 0.0301, 0.0639], ["Te", 0.0383, 0.6967, 0.9895], ["Te", 0.0316, 0.696, 0.1366], ["Mo", 0.2001, 0.2164, 0.0629], ["Te", 0.8683, 0.864, 0.9907], ["Te", 0.8679, 0.8618, 0.134], ["Mo", 0.3834, 0.5305, 0.0639], ["Te", 0.0351, 0.1979, 0.989], ["Te", 0.0353, 0.1965, 0.1365], ["Mo", 0.5219, 0.851, 0.0646], ["Te", 0.1986, 0.531, 0.0034], ["Te", 0.1994, 0.5284, 0.1264], ["Mo", 0.5192, 0.3515, 0.0625], ["Te", 0.201, 0.0305, 0.005], ["Te", 0.1991, 0.0303, 0.1254], ["Mo", 0.7025, 0.7113, 0.063], ["Te", 0.3688, 0.3684, 0.9904], ["Te", 0.3683, 0.364, 0.1346], ["Mo", 0.8869, 0.032, 0.0628], ["Te", 0.5353, 0.6985, 0.9932], ["Te", 0.5361, 0.6968, 0.136], ["Mo", 0.7032, 0.2126, 0.0627], ["Te", 0.3692, 0.8617, 0.9924], ["Te", 0.3716, 0.8675, 0.136], ["Mo", 0.8876, 0.5312, 0.0622], ["Te", 0.5366, 0.1996, 0.9926], ["Te", 0.5364, 0.1999, 0.134], ["Mo", 0.0158, 0.8428, 0.0628], ["Te", 0.705, 0.5309, 0.999], ["Te", 0.704, 0.5295, 0.1247], ["Mo", 0.0171, 0.3435, 0.0635], ["Te", 0.7038, 0.0304, 0.9999], ["Te", 0.7056, 0.0325, 0.1267], ["La", 0.6084, 0.6846, 0.6154], ["O", 0.0827, 0.0826, 0.708], ["N", 0.9907, 0.3582, 0.2569], ["La", 0.3405, 0.898, 0.2746], ["N", 0.6733, 0.4081, 0.7901], ["La", 0.6249, 0.3781, 0.6214], ["O", 0.4911, 0.4386, 0.4201], ["O", 0.0489, 0.0187, 0.3356], ["La", 0.4952, 0.652, 0.8641], ["O", 0.2459, 0.7876, 0.8483], ["La", 0.0781, 0.7681, 0.6331], ["O", 0.8547, 0.9441, 0.2556], ["La", 0.9938, 0.687, 0.3856], ["La", 0.8346, 0.405, 0.4962], ["La", 0.4965, 0.2701, 0.8515], ["O", 0.0081, 0.144, 0.813], ["O", 0.209, 0.1908, 0.4257], ["O", 0.965, 0.2795, 0.4607], ["O", 0.0059, 0.8142, 0.7152], ["La", 0.45, 0.945, 0.8226], ["O", 0.3934, 0.6367, 0.6495], ["La", 0.8119, 0.6268, 0.699], ["O", 0.2668, 0.9315, 0.6788], ["La", 0.1629, 0.4739, 0.4459], ["N", 0.6893, 0.466, 0.5381], ["La", 0.6181, 0.6552, 0.4246], ["La", 0.2627, 0.5634, 0.7297], ["La", 0.4813, 0.38, 0.5047], ["La", 0.1555, 0.7804, 0.7614], ["O", 0.3787, 0.8045, 0.7428], ["N", 0.3845, 0.8336, 0.4932], ["La", 0.2896, 0.3754, 0.6241], ["O", 0.911, 0.1189, 0.6297], ["O", 0.9411, 0.8311, 0.8615], ["La", 0.7913, 0.0824, 0.8281], ["O", 0.5464, 0.1377, 0.6423], ["La", 0.6887, 0.634, 0.2591], ["La", 0.6402, 0.4051, 0.3716], ["O", 0.9416, 0.0362, 0.4964], ["N", 0.9828, 0.6116, 0.8163], ["O", 0.6385, 0.8688, 0.4156], ["N", 0.2659, 0.3408, 0.272], ["O", 0.3414, 0.2974, 0.7897], ["La", 0.1548, 0.0561, 0.5032], ["N", 0.1091, 0.4401, 0.7953], ["La", 0.9519, 0.9199, 0.7802], ["N", 0.8374, 0.7532, 0.619], ["O", 0.5043, 0.8912, 0.3193], ["La", 0.1649, 0.7628, 0.5071], ["La", 0.0197, 0.1995, 0.2769], ["La", 0.4168, 0.2474, 0.2566], ["O", 0.4557, 0.1261, 0.782], ["La", 0.1306, 0.5765, 0.8688], ["La", 0.8681, 0.462, 0.2605], ["La", 0.7217, 0.9382, 0.4963], ["La", 0.9831, 0.2032, 0.7216], ["O", 0.7423, 0.7016, 0.7732], ["O", 0.2912, 0.5258, 0.8801], ["O", 0.011, 0.5385, 0.3305], ["O", 0.1325, 0.3893, 0.6731], ["N", 0.5992, 0.8794, 0.8253], ["N", 0.1157, 0.881, 0.4467], ["O", 0.1641, 0.8412, 0.3295], ["N", 0.7953, 0.425, 0.6745], ["O", 0.1616, 0.1833, 0.5822], ["La", 0.7927, 0.6093, 0.8445], ["La", 0.7203, 0.1163, 0.62], ["O", 0.232, 0.719, 0.5968], ["La", 0.6914, 0.8927, 0.3247], ["N", 0.6017, 0.5368, 0.6712], ["La", 0.0452, 0.4926, 0.6134], ["O", 0.5588, 0.5079, 0.8586], ["O", 0.5229, 0.1117, 0.2633], ["La", 0.4096, 0.7831, 0.4078], ["La", 0.3131, 0.3662, 0.3639], ["La", 0.8378, 0.6821, 0.5328], ["O", 0.2067, 0.6987, 0.2387], ["O", 0.6747, 0.7423, 0.5204], ["N", 0.1306, 0.9243, 0.5756], ["O", 0.4007, 0.6088, 0.4605], ["O", 0.876, 0.3153, 0.572], ["O", 0.1015, 0.6142, 0.7012], ["La", 0.1784, 0.52, 0.2911], ["O", 0.1693, 0.9658, 0.7992], ["N", 0.6318, 0.6831, 0.3343], ["O", 0.8206, 0.1103, 0.3506], ["O", 0.8873, 0.681, 0.2822], ["La", 0.0058, 0.2347, 0.5446], ["La", 0.4001, 0.8429, 0.6549], ["O", 0.2424, 0.164, 0.8854], ["O", 0.2633, 0.0323, 0.2602], ["La", 0.2813, 0.1206, 0.7361], ["N", 0.3935, 0.1612, 0.5238], ["La", 0.642, 0.2402, 0.7312], ["O", 0.6119, 0.8944, 0.6492], ["O", 0.6646, 0.0619, 0.5375], ["La", 0.9946, 0.1195, 0.4046], ["N", 0.6556, 0.1772, 0.8643], ["La", 0.1478, 0.9211, 0.8834], ["O", 0.9787, 0.6142, 0.5618], ["O", 0.4483, 0.497, 0.5677], ["N", 0.0345, 0.5652, 0.4487], ["O", 0.3859, 0.2625, 0.664], ["La", 0.9283, 0.4492, 0.7579], ["O", 0.4519, 0.6101, 0.7765], ["O", 0.7818, 0.5978, 0.4223], ["O", 0.281, 0.5855, 0.3683], ["O", 0.614, 0.4334, 0.2702], ["La", 0.5283, 0.4752, 0.757], ["N", 0.0946, 0.3116, 0.3609], ["N", 0.804, 0.2095, 0.7573], ["La", 0.9118, 0.3429, 0.3744], ["O", 0.4167, 0.2437, 0.3431], ["La", 0.6159, 0.8134, 0.7427], ["O", 0.4256, 0.0054, 0.3969], ["La", 0.3374, 0.0909, 0.6091], ["La", 0.6179, 0.1212, 0.3515], ["O", 0.3853, 0.0448, 0.8877], ["N", 0.675, 0.2641, 0.4322], ["La", 0.5072, 0.0763, 0.4835], ["O", 0.8134, 0.979, 0.749], ["N", 0.1719, 0.4553, 0.5483], ["N", 0.7485, 0.3269, 0.3227], ["La", 0.0437, 0.8945, 0.2703], ["La", 0.2468, 0.0304, 0.3795], ["La", 0.1932, 0.3159, 0.8418], ["La", 0.9876, 0.9818, 0.6306], ["La", 0.3668, 0.6462, 0.5448], ["H", 0.1947, 0.6751, 0.2029], ["H", 0.8284, 0.9413, 0.2203], ["H", 0.5987, 0.1448, 0.2427], ["H", 0.2842, 0.3729, 0.2346], ["H", 0.6655, 0.1789, 0.9034], ["H", 0.7235, 0.2645, 0.852], ["H", 0.4176, 0.0425, 0.9213], ["H", 0.249, 0.1754, 0.9223]]}, "structure_after_r2scan": {"lattice_angstrom": [[12.271, 0.0, 0.0], [-6.135, 10.627, 0.0], [0.0, 0.0, 25.936]], "sites_fractional": [["Mo", 0.2437, 0.7429, 0.0674], ["Te", 0.9065, 0.3929, 0.9917], ["Te", 0.9046, 0.3953, 0.1381], ["Mo", 0.4203, 0.0429, 0.066], ["Te", 0.0796, 0.7292, 0.994], ["Te", 0.0724, 0.7286, 0.1367], ["Mo", 0.2357, 0.2508, 0.0656], ["Te", 0.9075, 0.8975, 0.9948], ["Te", 0.9082, 0.8941, 0.1333], ["Mo", 0.4231, 0.5624, 0.0653], ["Te", 0.0719, 0.2306, 0.9912], ["Te", 0.0712, 0.2293, 0.1404], ["Mo", 0.5586, 0.8743, 0.0666], ["Te", 0.2374, 0.5589, 0.0043], ["Te", 0.2389, 0.555, 0.1284], ["Mo", 0.5762, 0.4065, 0.0639], ["Te", 0.2484, 0.0673, 0.0065], ["Te", 0.246, 0.0667, 0.1276], ["Mo", 0.7419, 0.7275, 0.0643], ["Te", 0.4098, 0.3992, 0.9928], ["Te", 0.4135, 0.3992, 0.1364], ["Mo", 0.925, 0.0701, 0.0654], ["Te", 0.578, 0.7272, 0.9945], ["Te", 0.5785, 0.7245, 0.1374], ["Mo", 0.7437, 0.2438, 0.0646], ["Te", 0.409, 0.8838, 0.9926], ["Te", 0.4103, 0.8898, 0.1411], ["Mo", 0.92, 0.5618, 0.0632], ["Te", 0.5684, 0.231, 0.9976], ["Te", 0.5705, 0.2331, 0.1321], ["Mo", 0.064, 0.8831, 0.0646], ["Te", 0.7492, 0.5646, 0.9946], ["Te", 0.7499, 0.5624, 0.1315], ["Mo", 0.0525, 0.3749, 0.0664], ["Te", 0.7387, 0.06, 0.0022], ["Te", 0.7397, 0.0624, 0.1292], ["La", 0.6046, 0.6821, 0.6163], ["O", 0.0726, 0.0746, 0.7063], ["N", 0.9632, 0.3464, 0.2514], ["La", 0.3239, 0.8856, 0.2828], ["N", 0.6624, 0.398, 0.7891], ["La", 0.6091, 0.3692, 0.6214], ["O", 0.4681, 0.4272, 0.4232], ["O", 0.007, 0.9903, 0.3371], ["La", 0.4842, 0.6373, 0.8673], ["O", 0.2365, 0.7822, 0.851], ["La", 0.07, 0.7641, 0.6335], ["O", 0.8328, 0.9279, 0.252], ["La", 0.9802, 0.6796, 0.3908], ["La", 0.8436, 0.4122, 0.5029], ["La", 0.4844, 0.2616, 0.8512], ["O", 0.9989, 0.1369, 0.8116], ["O", 0.1819, 0.1723, 0.4214], ["O", 0.9598, 0.2731, 0.4623], ["O", 0.9956, 0.8045, 0.7169], ["La", 0.4417, 0.9379, 0.8253], ["O", 0.3896, 0.6331, 0.6528], ["La", 0.8035, 0.615, 0.6978], ["O", 0.2537, 0.9266, 0.6771], ["La", 0.1605, 0.4698, 0.4486], ["N", 0.6825, 0.4545, 0.5365], ["La", 0.6034, 0.6466, 0.431], ["La", 0.2597, 0.5647, 0.7293], ["La", 0.4714, 0.3712, 0.5071], ["La", 0.1452, 0.7729, 0.7635], ["O", 0.3782, 0.8045, 0.7432], ["N", 0.3947, 0.8481, 0.491], ["La", 0.2863, 0.3688, 0.6265], ["O", 0.9001, 0.1113, 0.6278], ["O", 0.9351, 0.8227, 0.8621], ["La", 0.7828, 0.0744, 0.8279], ["O", 0.5253, 0.1063, 0.643], ["La", 0.6585, 0.6147, 0.2556], ["La", 0.6115, 0.4134, 0.3665], ["O", 0.9213, 0.0235, 0.4994], ["N", 0.9738, 0.5995, 0.8163], ["O", 0.6381, 0.8631, 0.4181], ["N", 0.2501, 0.333, 0.2701], ["O", 0.3347, 0.2879, 0.7884], ["La", 0.1413, 0.0437, 0.5014], ["N", 0.1042, 0.4409, 0.796], ["La", 0.9414, 0.9108, 0.7798], ["N", 0.8329, 0.7485, 0.6185], ["O", 0.5028, 0.8722, 0.3161], ["La", 0.1671, 0.7638, 0.5083], ["La", 0.988, 0.1829, 0.2779], ["La", 0.3904, 0.2311, 0.2546], ["O", 0.4434, 0.1132, 0.7826], ["La", 0.1202, 0.5684, 0.869], ["La", 0.8412, 0.4477, 0.2665], ["La", 0.6958, 0.9293, 0.5042], ["La", 0.9704, 0.1915, 0.7191], ["O", 0.732, 0.6926, 0.7731], ["O", 0.278, 0.5109, 0.884], ["O", 0.994, 0.5294, 0.3279], ["O", 0.1283, 0.3836, 0.674], ["N", 0.5909, 0.8665, 0.8277], ["N", 0.109, 0.8714, 0.4456], ["O", 0.1342, 0.8232, 0.3285], ["N", 0.7746, 0.4044, 0.6727], ["O", 0.1594, 0.175, 0.5818], ["La", 0.7851, 0.5998, 0.8435], ["La", 0.7128, 0.1232, 0.6144], ["O", 0.2324, 0.7199, 0.5971], ["La", 0.6865, 0.8716, 0.327], ["N", 0.5962, 0.5291, 0.6715], ["La", 0.0539, 0.4939, 0.6141], ["O", 0.5557, 0.4985, 0.8629], ["O", 0.5042, 0.0994, 0.2584], ["La", 0.4023, 0.7751, 0.4067], ["La", 0.2899, 0.3544, 0.3632], ["La", 0.8314, 0.6788, 0.5324], ["O", 0.2179, 0.6951, 0.2394], ["O", 0.6583, 0.7295, 0.5214], ["N", 0.126, 0.9119, 0.5715], ["O", 0.3894, 0.6071, 0.4614], ["O", 0.885, 0.3202, 0.5737], ["O", 0.0914, 0.6089, 0.7017], ["La", 0.1603, 0.5065, 0.2902], ["O", 0.1599, 0.9602, 0.8009], ["N", 0.6212, 0.6556, 0.3356], ["O", 0.8064, 0.099, 0.3447], ["O", 0.8613, 0.6599, 0.2694], ["La", 0.0024, 0.2276, 0.5456], ["La", 0.4011, 0.8503, 0.654], ["O", 0.2401, 0.1697, 0.8871], ["O", 0.2403, 0.0215, 0.2661], ["La", 0.2721, 0.1092, 0.7346], ["N", 0.3836, 0.1485, 0.5173], ["La", 0.6303, 0.2285, 0.7318], ["O", 0.6024, 0.8923, 0.6249], ["O", 0.672, 0.097, 0.5273], ["La", 0.9689, 0.1026, 0.4068], ["N", 0.6441, 0.1659, 0.865], ["La", 0.1424, 0.9247, 0.8846], ["O", 0.9719, 0.6038, 0.5594], ["O", 0.4435, 0.4912, 0.5701], ["N", 0.0323, 0.56, 0.4493], ["O", 0.379, 0.2522, 0.6634], ["La", 0.9216, 0.4387, 0.7575], ["O", 0.4368, 0.5946, 0.7806], ["O", 0.7706, 0.6012, 0.4275], ["O", 0.2662, 0.5755, 0.3668], ["O", 0.6049, 0.4166, 0.2686], ["La", 0.52, 0.4663, 0.7559], ["N", 0.0727, 0.2959, 0.357], ["N", 0.7929, 0.1985, 0.7584], ["La", 0.9098, 0.3441, 0.3814], ["O", 0.3962, 0.2392, 0.3401], ["La", 0.6038, 0.7996, 0.7471], ["O", 0.4046, 0.9867, 0.3821], ["La", 0.3269, 0.0808, 0.6046], ["La", 0.6062, 0.1014, 0.3419], ["O", 0.3799, 0.0428, 0.8925], ["N", 0.6831, 0.272, 0.4037], ["La", 0.4944, 0.0672, 0.4756], ["O", 0.801, 0.9671, 0.746], ["N", 0.1731, 0.4548, 0.5481], ["N", 0.7287, 0.3203, 0.3425], ["La", 0.017, 0.8764, 0.2709], ["La", 0.2252, 0.0204, 0.3758], ["La", 0.1868, 0.312, 0.8382], ["La", 0.9766, 0.9732, 0.629], ["La", 0.3668, 0.6463, 0.5467], ["H", 0.2314, 0.6762, 0.2047], ["H", 0.803, 0.9294, 0.2177], ["H", 0.5566, 0.1118, 0.2285], ["H", 0.2621, 0.3609, 0.232], ["H", 0.6554, 0.1699, 0.9042], ["H", 0.7139, 0.2513, 0.8514], ["H", 0.4244, 0.0515, 0.9242], ["H", 0.2527, 0.1854, 0.9237]]}, "definitions": "The barrier for holes is the channel's valence edge less the insulator's, and that for electrons is the insulator's conduction edge less the channel's. By our own rule, the glass's valence edge passes over one filled level for every 20 anions, which in oxides usually puts it 0.2 to 0.7 eV under the highest, and with nitrogen can put it further. Its conduction edge passes over up to as many empty levels that are spread over fewer than ten atoms.", "notes_on_the_results": {"why_null": "Most of this design's stacks have no gap, so charge can cross their interfaces and pin the line-up. The mean barriers are left null, as are those of each stack with no gap."}, "run_times": ["r²SCAN and HSE06 on the channel in our DFT code, 2 runs (3 to 12 atoms): 17 to 235 s each on 16 vCPUs (AMD EPYC, Intel Xeon).", "melt, quench and vibrations of the glass with PET-MAD, 6 runs (92 atoms): 809 to 1,671 s each on 4 vCPUs (AMD EPYC, Intel Xeon).", "r²SCAN relaxation of the glass in our DFT code, 6 runs (92 atoms): 412 to 1,314 s each on 16 vCPUs (AMD EPYC).", "levels of the glass in our DFT code, once with HSE06 and twice with dielectric-dependent PBE0, 6 runs (92 atoms): 327 to 481 s each on 16 vCPUs (AMD EPYC).", "melt and quench of the film with PET-MAD, 16 runs (136 atoms): 1,942 to 4,006 s each on 4 vCPUs (AMD EPYC).", "relaxation of the sheet on the film with PET-MAD and D3, 16 runs (172 atoms): 446 to 1,077 s each on 4 vCPUs (AMD EPYC).", "r²SCAN+rVV10 relaxation of the stack in our DFT code, 16 runs (172 atoms): 159 to 588 s each on 16 vCPUs (AMD EPYC, Intel Xeon)."]}